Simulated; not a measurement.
{"formula": "MgS2O6·6H2O", "space_group": "P-1", "property": "Bader charges", "method": {"name": "r²SCAN+rVV10, with Bader's analysis of the density", "program": "our DFT code", "known_error": "In our tests on over 100 crystals, our DFT code's and VASP's mean charges of an element differed by 0.01 e in the median, and by about 0.3 e at most, in perchlorates, where our DFT code's match a calculation with all the electrons."}, "notes": ["Sites are numbered by element in the order of the structure's list, and are given only where an element's atoms differ by 0.05 e or more.", "A Bader charge is not an oxidation state: in a salt it's usually smaller, and in an alloy it also counts how the atoms share the space.", "Our own script averages the atoms' charges, and gives any maximum of the density on a bond between two like atoms of a non-metal or metalloid to those atoms.", "The remaining notes are on the crystal's structure and ground state.", "In a crystal of molecules, the gap in r²SCAN+rVV10 was typically 35 to 45% narrower than by G₀W₀ in our tests."], "values": {"mean_charges_e": {"Mg": 1.78, "H": 0.64, "S": 3.31, "O": -1.34}, "charges_of_unlike_sites_e": {"O1": -1.3, "O2": -1.29, "O3": -1.29, "O4": -1.38, "O5": -1.39, "O6": -1.38}, "mean_basin_volumes_Å3": {"Mg": 4.5, "H": 1.9, "S": 5.6, "O": 18.6}}, "structure": {"cell": {"a": 6.362, "b": 6.75, "c": 6.672, "alpha": 101.43, "beta": 95.63, "gamma": 94.6}, "sites": [["Mg", "1a", 0, 0, 0], ["H", "2i", 0.0741, 0.4096, 0.1752], ["H", "2i", 0.1687, 0.6649, 0.8356], ["H", "2i", 0.1969, 0.8438, 0.3007], ["H", "2i", 0.1964, 0.0763, 0.3944], ["H", "2i", 0.3004, 0.1431, 0.8066], ["H", "2i", 0.4018, 0.1576, 0.0308], ["S", "2i", 0.4933, 0.4546, 0.6455], ["O", "2i", 0.0347, 0.7018, 0.8837], ["O", "2i", 0.1325, 0.9662, 0.2834], ["O", "2i", 0.2963, 0.0778, 0.9239], ["O", "2i", 0.2936, 0.5982, 0.2994], ["O", "2i", 0.3291, 0.2831, 0.6026], ["O", "2i", 0.4365, 0.6335, 0.7832]], "relaxed_in": "r²SCAN+rVV10", "starting_structure": "a measured one from the Crystallography Open Database"}, "ground_state": {"method": "r²SCAN+rVV10", "program": "our DFT code", "energy_above_hull_meV_per_atom": 32, "magnetic_order": "none"}, "notes_on_the_results": {"notes": ["The basins leave out 6% of the cell, where the density is under 0.001 electrons per bohr³."]}, "run_times": {"this_property": ["Our DFT code, r²SCAN+rVV10 single point with Bader charges (27 atoms, 144 k-points): 18 s on 16 vCPUs (AMD EPYC)."]}}